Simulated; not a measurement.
{"step": "Cu(cod)* → Cu(cyclo[CCH2CH2CHCHCH2CH2CH])* + H*", "abbreviations": {"cod": "1,5-cyclooctadiene, C8H12"}, "face": "θ-CuAl₂(101)", "about": "Part of a network of reactions for the thermal atomic layer deposition of CuAl2 on itself. The slab was cut from the crystal at rev-vdW-DF2's lattice (a = 6.044, c = 4.870 Å), and is 6.3 Å thick, with its lowest 42% of atoms held and Al and Cu outermost. In rev-vdW-DF2 its surface energy is 20% above that of the lowest face that was tried, (001), at chemical potentials midway between those of the film's equilibria with its two neighbouring solids. In rev-vdW-DF2's tests of this slab with Cl, CO and an adatom, a finer k-mesh than the energies' moved an energy of adsorption by up to 0.03 eV (2.5%), a wider cell (where the site was the same) by 0.01 eV (1.1%), and more held layers by 0.11 eV (10.4%), where the percentages are of those energies' mean size. By rev-vdW-DF2's static energies this ending would take up more Al even at the film's Al-poor limit, so a lone fragment here binds to a face that would probably be partly covered. The film is taken to be this form of the crystal, though it may grow in another, or be amorphous.", "method": "Plane-wave PAW DFT in our DFT code. rev-vdW-DF2 made the structures and vibrations, from starts that learned potentials proposed, and r²SCAN+rVV10, optB88-vdW and RPBE are single points on those structures. optB88-vdW is close kin to rev-vdW-DF2, so their agreement shows little, and RPBE has no dispersion, so it binds large fragments too weakly. A star marks what is adsorbed. Each fragment is alone in its cell on a clean face, where a film that grows is crowded and rough. Energies are electronic, with no zero-point energy unless they say so. The slab is Al48Cu24, with its lowest 30 atoms held, in a cell of 1.41 nm² by 25 Å, with a dipole correction. Its k-mesh is 2×2 shifted for structures and 3×3 shifted for energies, which are extrapolated from a Gaussian smearing of 0.2 eV. Each energy had a search for lower electronic states. rev-vdW-DF2's also tested for a magnet, and the other methods have spin only where it found one. Wavenumbers are with the slab held still, so by the reduced mass the stretch of a bond to one of its atoms is too low, by up to about half where that atom is much the lighter. Reactants and products are each at their lowest found, and apart, from runs that aren't among those timed here. Atoms count as bonded within 1.22 times the sum of their covalent radii plus 0.1 Å, and hollows of different stacking aren't told apart.", "search": "The learned potential PET-MAD began 18 scans and 40 guesses with the bonds half made, and refined the lowest, which it also tried at 24 other places. Another learned potential climbed from 32 copies of the lowest tops. DFT tried 4 of the lowest paths, and a lower one may exist. Moves between sites and conformers are taken to be faster than the step. One calculator jumped between all these structures, which is the likely cause of any warning on its trajectory's energy.", "known_errors": ["Against 15 barriers of small molecules on Ru, Rh, Ir and NiAl, derived from measurements (three are those of functionals that match molecular beams, one of them RPBE), the mean absolute error was 0.41 eV (46% of the mean size) in rev-vdW-DF2, 0.50 (55%) in r²SCAN+rVV10, 0.35 (39%) in optB88-vdW and 0.16 (18%) in RPBE. On average rev-vdW-DF2 put the 7 from the gas 0.56 eV (77%) too low, the 5 splittings on the surface 0.29 eV (31%) too low and the 3 recombinations 0.28 eV (22%) too high. In rev-vdW-DF2, 29 differences between them of over 0.2 eV (0.87 on average) were 58% off, and 86% had the right sign. So rev-vdW-DF2 missed our pass mark (0.2 eV and 25%, with differences under 50% off and 85% right in sign). RPBE met it. Trends between faces are barely tested. No measured case had a halogen, a precursor or a large ligand, or was on Mo or a silicide.", "In all 26 whole reactions that were checked against tabulated enthalpies (of metal halides, carbonyls and RuO₄), all four methods put the way from the gaseous precursor to the film too far uphill, by a mean 1.6 to 1.9 eV a molecule (47% to 57% of the mean size). Their spread doesn't show this error, and how it's shared among the steps is unknown.", "A random 162 steps were searched again on PET-MAD alone, about three times as hard and from another seed. In rev-vdW-DF2 its top was over 0.1 eV lower (about 14% of a typical barrier) in 24, and that much higher in 11. Only 10 of the lower ones were converged saddles that lead to the products, and those were at most 0.5 eV lower.", "As a test of the program alone, VASP made r²SCAN+rVV10 single points on the same structures for 1099 steps of smaller fragments without spin. Its barriers differed from our DFT code's by a mean 0.004 eV (0.6% of their mean size), and by at most 0.03."], "outcome": "The top is a saddle that was converged on DFT's forces, with a negative curvature along its mode. DFT relaxations from its two sides gave the structures before and after it. Those could stop at 0.05 eV/Å, so either may be a shelf and no true minimum.", "top_above_the_reactants_eV": {"rev-vdW-DF2": 1.12, "r²SCAN+rVV10": 1.07, "optB88-vdW": 1.2, "RPBE": 1.31, "range": "0.24 eV, 20% of their mean size (0.13 eV without RPBE)"}, "reaction_energy_eV": {"rev-vdW-DF2": 0.07, "r²SCAN+rVV10": -0.12, "optB88-vdW": 0.08, "RPBE": 0.23, "range": "0.35 eV, 280% of their mean size (0.20 eV without RPBE)", "signs": "differ"}, "rates": {"about": "By transition-state theory, at kT/h over the highest in free energy of the top and the two sides, with no tunnelling, diffusion or count of equivalent paths. Where two fragments meet, a constant is per site, and is to be multiplied by both coverages. The adsorbate's atoms vibrate harmonically on a rigid slab, with imaginary modes and those under 50 cm⁻¹ raised to that, which understates the entropy of what is loosely bound.", "°C": [200, 300, 400], "forward": {"rev-vdW-DF2_zero_point_change_to_the_top_eV": -0.2, "rev-vdW-DF2_prefactor_over_the_top_at_300_°C_per_s": "1.8e+12", "log10_rate_constant_per_s": {"rev-vdW-DF2": [2.3, 4.1, 5.4], "r²SCAN+rVV10": [2.9, 4.6, 5.8], "optB88-vdW": [1.5, 3.4, 4.8], "RPBE": [0.3, 2.4, 3.9], "range": [2.6, 2.2, 1.9], "range_without_RPBE": [1.4, 1.2, 1.0]}}, "backward": {"rev-vdW-DF2_zero_point_change_to_the_top_eV": -0.06, "rev-vdW-DF2_prefactor_over_the_top_at_300_°C_per_s": "6.2e+12", "log10_rate_constant_per_s": {"rev-vdW-DF2": [2.2, 4.1, 5.4], "r²SCAN+rVV10": [0.7, 2.9, 4.4], "optB88-vdW": [1.5, 3.5, 4.9], "RPBE": [1.8, 3.8, 5.2], "range": [1.5, 1.2, 1.0], "range_without_RPBE": [1.5, 1.2, 1.0]}}}, "in_rev-vdW-DF2": {"apart": {"Cu(cod)*": "Cu to 5 Al and 1 Cu", "Cu(cyclo[CCH2CH2CHCHCH2CH2CH])*": "Cu to 4 Al and 1 Cu; C to 1 Al", "H*": "H to 1 Al and 1 Cu"}, "along_the_path": {"before": {"eV_against_the_top_on_the_structures_mesh": -1.07, "parting_C4–H5_Å": 1.1, "bonded": "Cu to 5 Al and 1 Cu"}, "top": {"eV_against_the_top_on_the_structures_mesh": 0.0, "parting_C4–H5_Å": 1.59, "bonded": "Cu to 4 Al and 1 Cu; C to 1 Al; H to 1 Al and 1 Cu"}, "after": {"eV_against_the_top_on_the_structures_mesh": -0.96, "parting_C4–H5_Å": 2.8, "bonded": "Cu to 5 Al and 1 Cu; C to 1 Al; H to 1 Al and 1 Cu"}}, "at_the_top": {"bonds_to_the_slab_Å": {"Cu1–Al(s)": [2.5, 2.58, 2.58, 2.59], "Cu1–Cu(s)": [2.61], "C4–Al(s)": [2.11], "H5–Cu(s)": [1.82], "H5–Al(s)": [1.84]}, "own_bonds_Å": {"Cu1–C2": 2.15, "Cu1–C4": 2.15, "C2–C4": 1.4, "C4–C6": 1.52, "C6–C9": 1.55, "C9–C12": 1.5, "C12–C14": 1.34, "C14–C16": 1.5, "C2–C19": 1.51, "C16–C19": 1.55}, "bader_charge_e": -1.31, "bader_charges_e": {"Cu1": -0.54, "C2": -0.12, "C4": -0.56, "C6": 0.04, "C9": 0.03, "C12": -0.06, "C14": -0.04, "C16": 0.05, "C19": 0.05}, "work_function_eV": {"clean": 4.6, "with_it": 3.89}, "d_band_centre_of_the_bonded_atoms_when_clean_eV": -3.3, "largest_move_of_a_slab_atom_Å": 0.22, "wavenumbers_cm-1": "1120i 45 56 76 91 94 125 141 157 167 206 257 276 308 335 414 482 533 625 667 728 736 764 779 814 850 876 886 958 964 981 1013 1050 1076 1153 1162 1174 1181 1205 1239 1262 1291 1299 1323 1334 1379 1399 1408 1431 1440 1464 1640 2882 2894 2903 2920 2936 2944 2953 2963 2995 3022 3044", "structure_Å": "Cu1 0.00 0.00 0.66; C2 0.41 -1.44 2.20; H3 1.09 -2.06 1.60; C4 -0.95 -1.51 1.86; H5 -1.04 -2.91 1.11; C6 -2.05 -1.26 2.89; H7 -2.94 -1.84 2.59; H8 -1.73 -1.69 3.85; C9 -2.50 0.21 3.05; H10 -3.06 0.29 4.00; H11 -3.23 0.43 2.26; C12 -1.43 1.27 2.98; H13 -1.70 2.18 2.44; C14 -0.20 1.20 3.53; H15 0.48 2.05 3.38; C16 0.31 0.05 4.34; H17 1.02 0.42 5.10; H18 -0.52 -0.41 4.90; C19 1.04 -1.02 3.50; H20 1.19 -1.93 4.13; H21 2.06 -0.66 3.26; Al(s) 0.42 -0.03 -1.89; Al(s) -1.61 1.53 -0.64; Cu(s) 2.43 -0.09 -0.27; Al(s) 1.17 2.10 -0.03; Al(s) -1.80 -1.72 -0.06; Cu(s) -0.58 -3.98 -0.29"}}, "run_times": ["a search for a fragment's poses with the learned potential PET-MAD (93 atoms): 812 s on 16 vCPUs (AMD EPYC).", "a search for a step's saddles with the learned potential PET-MAD (93 atoms): 651 s on 16 vCPUs (AMD EPYC).", "rev-vdW-DF2 search for a saddle and its ends in our DFT code, with the learned potential PET-MAD choosing the steps, 2 runs (93 atoms): 674 to 1,490 s each on 16 vCPUs (Intel Xeon).", "rev-vdW-DF2 relaxation of a slab in our DFT code (72 atoms): 53 s on 16 vCPUs (Intel Xeon).", "rev-vdW-DF2 single point on a slab in our DFT code, with a search for lower electronic states, 3 runs (72 to 93 atoms): 18 to 295 s each on 16 vCPUs (AMD EPYC, Intel Xeon).", "r²SCAN+rVV10 single point on a slab in our DFT code, with a search for lower electronic states, 2 runs (72 to 93 atoms): 181 to 322 s each on 16 vCPUs (AMD EPYC, Intel Xeon).", "optB88-vdW single point on a slab in our DFT code, with a search for lower electronic states, 2 runs (72 to 93 atoms): 32 to 173 s each on 16 vCPUs (Intel Xeon).", "RPBE single point on a slab in our DFT code, with a search for lower electronic states, 2 runs (72 to 93 atoms): 27 to 55 s each on 16 vCPUs (AMD EPYC).", "searches for saddles and their ends with a learned potential, and not DFT (93 atoms): 35 s on one shared H100.", "rev-vdW-DF2 force constants of an adsorbate by finite differences in our DFT code, 4 runs (93 atoms): 378 to 1,340 s each on 16 vCPUs (AMD EPYC, Intel Xeon)."]}